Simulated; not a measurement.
{"formula": "CoRh2", "space_group": "P4/nmm", "property": "magnetic ground state among collinear orders", "method": {"name": "r²SCAN", "program": "dft", "known_error": "On metals of V to Ni other than oxides and halides in our tests, it told rightly whether a magnet has a net moment or is an antiferromagnet in 82 of 96, made strong magnets' net moments 14% too large on average, and gave moments to 13 of 22 that have no magnetic order. Its competing phases and elements may have used any of our builds. Put on one zero, their energies agreed within 0.13 meV per atom in nine of ten, but about one magnetic run in fifty ended in another state."}, "notes": ["The moments are spins alone, and a site's is that within a sphere whose radius is about 0.4 of its atom's shortest bond.", "A label such as Rh2 counts that element's sites, in the structure's order.", "Moments that are too large can reverse the polarisation's sign, as they do in iron.", "r²SCAN puts the magnetic metals Cr, Fe and Co too low in energy beside many of their compounds, so one that has been made can seem unstable, most of all where that element is among its competing phases.", "In our tests r²SCAN made most magnetic metals' net moments too large, a few by over half. A weak moment can be several times too large, and even a large one may not be real."], "caution": "Some of these results are doubtful; see the notes after them.", "structure": {"origin_choice": 2, "cell": {"a": 2.692, "c": 10.671}, "sites": [["Co", "2c", 0.25, 0.25, 0.0686], ["Rh", "2c", 0.25, 0.25, 0.4123], ["Rh", "2c", 0.25, 0.25, 0.7678]], "relaxed_in": "r²SCAN", "starting_structure": "a calculated one from the Alexandria database"}, "values": {"magnetic_order": "ferromagnetic", "kind_of_order_is_decided_in_this_method": false, "net_moment_μB_per_formula_unit": 2.55, "magnetisation_T": 0.77, "site_moments_μB": {"Co": 2.12, "Rh2": 0.57}, "spin_polarisation_at_fermi_level_percent": -25, "list_of_orders": [{"order": "spins opposed in none of the Co–Co pairs at 2.40 Å, none at 2.69 Å and all at 9.41 Å", "energy_meV_per_magnetic_atom": -3.2}, {"order": "parallel spins", "energy_meV_per_magnetic_atom": 0}, {"order": "spins opposed in 1/4 of the Co–Co pairs at 2.40 Å, half at 2.69 Å and 1/4 at 9.41 Å", "energy_meV_per_magnetic_atom": 160}, {"order": "spins opposed in half of the Co–Co pairs at 2.40 Å, half at 2.69 Å and half at 9.41 Å", "energy_meV_per_magnetic_atom": 236}, {"order": "spins opposed in all of the Co–Co pairs at 2.40 Å, none at 2.69 Å and none at 9.41 Å", "energy_meV_per_magnetic_atom": 303}]}, "ground_state": {"method": "r²SCAN", "program": "dft", "energy_above_hull_meV_per_atom": 43}, "notes_on_the_results": {"notes": ["By their coarse meshes of k-points, the list's energies can be several meV off.", "The polarisation is averaged over about 0.1 eV, and is negative since it favours the minority spin.", "The magnetic order is undecided, since the lowest states are too close to rank with confidence. One of them has opposed spins and no net moment, and the values are for another.", "This is the lowest state found from ten collinear starts. The list's distances and energies, per Co, are from rougher runs with fewer k-points, on the structure relaxed from parallel spins. With the two compared states relaxed and with the full k-points, the best other state lies 0.5 meV per Co higher. The list leaves out further states, from +275 up."]}}